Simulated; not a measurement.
{"formula": "Th3PN3", "space_group": "R-3", "property": "refractive index and optical absorption", "method": {"name": "r²SCAN by independent particles, moved to HSE06's gap, without excitons, local fields, phonons or spin–orbit coupling", "program": "dft", "known_error": "In our tests on 54 crystals with direct gaps over 1.2 eV, it missed the refractive index measured below the gap by 3% on average, while Abbe numbers were about a quarter too high, and absorption near the edge was often only half the measured."}, "notes": ["The onsets share the error of HSE06's gap. In our tests on 150 semiconductors to which it gave 1 to 4 eV, HSE06 missed the measured gap by 0.3 eV on average, and was up to about 1 eV too narrow in ionic ones.", "Coordinates of k are in the reciprocal axes of the conventional cell."], "caution": "Some of these results are doubtful; see the notes after them.", "structure": {"cell": {"a": 6.986, "c": 21.035}, "sites": [["Th", "18f", 0.0036, 0.3545, 0.4028], ["P", "6c", 0, 0, 0.1668], ["N", "18f", 0.0087, 0.3213, 0.6231]], "relaxed_in": "r²SCAN", "starting_structure": "a calculated one from the Alexandria database"}, "values": {"refractive_index_at_long_wavelengths": 2.89, "electronic_permittivity": 8.35, "refractive_index_at_589_nm": 3.07, "refractive_index_at_589_nm_by_polarisation": {"across c": 3.02, "along c": 3.17}, "birefringence_at_long_wavelengths": 0.093, "birefringence_at_589_nm": 0.145, "abbe_number": null, "onset_of_direct_absorption_at_1_per_μm_eV": 1.28, "onset_above_band_gap_eV": 0.14, "onset_of_direct_absorption_at_10_per_μm_eV": 2.71, "direct_absorption_at_589_nm_per_μm": 7.5, "efficiency_of_an_ideal_solar_cell_0.5_μm_thick_by_direct_absorption_percent": 26.1}, "ground_state": {"method": "r²SCAN", "program": "dft", "energy_above_hull_meV_per_atom": 22, "magnetic_order": "none"}, "notes_on_the_results": {"notes": ["Every transition is moved up by 0.45 eV, which makes the least direct gap 1.25 eV, as in HSE06. The band gap in HSE06 is 1.13 eV, and without phonons nothing is absorbed between the two.", "The transition across r²SCAN's least direct gap, at a point near k = (0.03, −0.01, 0.21), is weak: its Kane energy 2|p|²/m is 0.29 eV, as a mean over polarisations (0.44 across c and 0.00 along c). That is summed over the 2 transitions within about 0.03 eV of the lowest. The first transition at that point whose mean Kane energy is 1 eV or more lies 2.56 eV higher.", "Some polarisation reaches 1 per μm at 1.26 eV, and at 1.42 eV all of them do, a spread of 0.16 eV. By axis, it is first reached at 1.26 eV across c and 1.42 eV along c. In between, the strongest absorption falls back to 1.7 per μm, at 1.41 eV.", "Up to 8 eV, the mean ε₂, smoothed by 0.1 eV, has peaks of 2.2 at 2.0 eV and 11 at 4.9 eV.", "Light of 589 nm lies above the direct gap, so the index there is the real part of a complex one, which we haven't tested and which can change fast with the wavelength. The mean index rises by 0.0877 from 656 to 486 nm, for an Abbe number of 23.5, which doesn't count, since the crystal absorbs at or near those wavelengths.", "Sunlight (AM1.5G) offers 43.1 mA/cm² above the band gap of 1.13 eV, of which a film 500 nm thick on a mirror, with no reflection at its front, absorbs 33.9 by direct transitions. With only the radiative loss of a perfect absorber with that gap, a film's efficiency would be 26.1%.", "The remaining notes are on the crystal's structure and ground state.", "At its size, the gap in r²SCAN is typically 20 to 40% too narrow, by our tests, and can be under half the real one."]}, "run_times": {"this_property": ["HSE06 single point with band energies (14 atoms, 4×4×4 k-mesh, bands at 2 k-points): 45 s on 16 vCPUs (Intel Xeon).", "r²SCAN single point with independent-particle optics (14 atoms, 100 k-points, 185 bands, k·p interpolation between the k-points): 1.7 min on 4 vCPUs (Intel Xeon).", "r²SCAN single point with independent-particle optics (14 atoms, 100 k-points, 1 k-point for the optics, 93 empty bands): 26 s on 4 vCPUs (AMD EPYC).", "Together these used 21 vCPU-minutes."]}}